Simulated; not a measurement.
{"formula": "BaInGeF", "space_group": "P4/nmm", "property": "lattice thermal conductivity", "of": {"temperature_K": 600}, "method": {"name": "the phonons' Boltzmann equation with three-phonon, four-phonon and isotope scattering but none by electrons, and wave-like tunnelling between branches, on forces from r²SCAN+rVV10", "program": "The DFT code, phono3py 4.13 and FourPhonon 1.3, with our own scripts for the force constants", "known_error": "In our tests near 300 K, some in PBEsol, crystals that were too anharmonic for this method or had imaginary modes came out at 0.3 to 4 times the measured value."}, "notes": ["The crystal is taken as perfectly ordered, and any mixing of its elements on one kind of site, as in a solid solution, would usually lower the conductivity, and greatly if their masses differ widely.", "The supercells' electrons are smeared by 0.2 eV, which weakens any anomaly that comes from the Fermi surface.", "Wavevectors q are in the reciprocal axes of the conventional cell."], "caution": "Some of these results are doubtful; see the notes after them.", "values": {"conductivity_W_per_m_K": null}, "structure": {"origin_choice": 2, "cell": {"a": 4.452, "c": 9.552}, "sites": [["Ba", "2c", 0.25, 0.25, 0.3503], ["In", "2a", 0.75, 0.25, 0], ["Ge", "2c", 0.25, 0.25, 0.8178], ["F", "2b", 0.75, 0.25, 0.5]], "relaxed_in": "r²SCAN+rVV10", "starting_structure": "a calculated one, made by putting other elements into a structure from the Materials Project or the Crystallography Open Database and relaxing it with the learned potential PET-OMat"}, "ground_state": {"method": "r²SCAN+rVV10", "program": "dft", "energy_above_hull_meV_per_atom": 0, "magnetic_order": "none"}, "notes_on_the_results": {"notes": ["The conductivity isn't settled, since in displacements as large as thermal motion's at 600 K the cubic forces are 31.0% of the harmonic ones, and we trust force constants of the lattice at rest only up to 30%. Its phonons' widths are on average 5.0% of their frequencies. The fitted force constants give no imaginary phonon.", "The solution itself came to 1.55 W/(m K), as a mean over directions. That and the figures below may be far off, and count as no values. In our tests, crystals that were too anharmonic mostly came out at 0.4 to 0.9 times their measured conductivities, but CuI at 4 times. The force constants were fitted to the forces in 90 randomly displaced supercells, without the long-range forces of Born charges, which need a gap.", "By direction, the solution came to 1.84 W/(m K) in the plane of a and b, and 0.97 along c.", "In r²SCAN+rVV10 the crystal has no gap, or one of under 0.1 eV. Heat that electrons carry, which is most of a good metal's, is left out, and so is their scattering of phonons. In our test, InAs, InSb and black phosphorus, whose calculated gaps are under 0.1 eV, came within 13% of their measured conductivities. Cu, TiC and θ-TaN came within 15% of the lattice's part in published calculations that have that scattering, but W was 4 times as high. Al was about 2 to 3.5 times as high as published even without it. TiN, HfN, TaC and NbC, which were checked for their high values, were 4 to 9 times as high as published lattice parts.", "The heat capacity is 1.73 MJ/(m³ K). In displacements as large as classical thermal motion's, the cubic forces are 31% of the harmonic ones. The strongest bonds set that figure, which says little of a loosely held atom. Over all the modes, most of which carry little heat, the phonons' widths are on average 5.0% of their frequencies. Four-phonon collisions make 12% of the scattering of those that carry the heat.", "Half of the heat is carried by phonons below 43 cm⁻¹, and nine tenths below 94, in a spectrum that reaches 268. Half is carried by free paths of over 11 nm, in modes that hold 1.7% of the heat capacity. Half is carried by phonons that are faster than 1.9 km/s, and half by those that live longer than 5.2 ps. These medians follow whichever modes still carry the heat, so more scattering can raise them.", "By frequency, in steps of 20 cm⁻¹ from zero, the shares of the heat are 15, 31, 26, 14, 4, 4 and 1%, with 4% above 140. By branch, counted from the lowest at each wavevector, the first 6 carry 22, 20, 28, 6, 7 and 4%, and the other 18 together 14%.", "These are the 8 modes with the largest shares of the heat on this mesh of 1,183 wavevectors, each with its number of equivalent wavevectors, its frequency, speed and lifetime, and their joint share: branch 3 at q = (1/13, 0, 0), ×4, 22 cm⁻¹, 3.8 km/s, 41 ps, 6.2%; branch 1 at q = (1/13, 0, 0), ×4, 12 cm⁻¹, 2.1 km/s, 58 ps, 2.6%; branch 3 at q = (0, 0, 1/7), ×2, 15 cm⁻¹, 2.9 km/s, 74 ps, 2.5%; branch 3 at q = (1/13, 0, 1/7), ×8, 28 cm⁻¹, 3.7 km/s, 11 ps, 2.5%; branch 2 at q = (1/13, 1/13, 0), ×4, 19 cm⁻¹, 2.2 km/s, 55 ps, 2.2%; branch 1 at q = (1/13, 0, 1/7), ×8, 13 cm⁻¹, 1.7 km/s, 47 ps, 2.1%; branch 3 at q = (1/13, 1/13, 0), ×4, 30 cm⁻¹, 3.6 km/s, 16 ps, 1.9%; branch 3 at q = (1/13, 1/13, 1/7), ×8, 35 cm⁻¹, 3.6 km/s, 9.0 ps, 1.7%. The modes nearest Γ also stand for the longer waves that the mesh misses, so their shares, and those of the lowest frequencies, depend on the mesh.", "It would be 16% higher without four-phonon scattering, the same with one isotope of each element, and 2% lower by relaxation times, which treat every collision as resisting the flow. Tunnelling between modes gives 8% of it, or 0.12 W/(m K), which is left out of the shares of the heat above. Our own correction for the longest sound waves, which phono3py's mesh samples poorly, gives 10% of the conductivity. In grains of 100 nm, whose walls scatter every phonon, it is 1.25 W/(m K), or 81% as much. That includes 0.12 W/(m K) of tunnelling, which was calculated again with the walls' scattering added to the modes' widths. Of the heat in those grains, tunnelling aside, half is carried below 49 cm⁻¹ and nine tenths below 104, and the lowest three branches carry 63%. With tunnelling, the conductivity within such a grain is 1.49 W/(m K) along a, 1.49 along b and 0.78 along c. Tunnelling isn't calculated again for the mean values without four-phonon scattering and with one isotope of each element, but is held at 0.12 W/(m K).", "By the fitted force constants, the lowest optical mode at Γ is 60 cm⁻¹, moving the atoms mostly perpendicular to c, with 36% of its kinetic energy on Ba, 32% on Ge and 30% on In; and the lowest mode of the waves that double the cell, at Z, is 32 cm⁻¹, moving the atoms mostly perpendicular to c, with 68% of its kinetic energy on Ba and 20% on Ge. Under 40 cm⁻¹ the fit can be off by tens of cm⁻¹, and can hide a weak instability. A mode can be low because its atoms are heavy, so these shares needn't show which atom is held most loosely.", "At 600 K its phonons are strongly damped. Heat then also shifts their frequencies, which is left out, and can change the value by a third or more.", "A separate calculation of its harmonic spectrum, by frozen waves, found no imaginary mode at its own wavevectors.", "The remaining notes are on the crystal's structure and ground state.", "The ground state's bands, in r²SCAN+rVV10, touch or overlap only slightly, and that functional can close a real gap."]}, "run_times": {"this_property": ["Drawing of randomly displaced supercells: 1 s on 4 vCPUs (AMD EPYC).", "r²SCAN+rVV10 single point, 94 runs: from 12 s (24 atoms, 36 k-points) to 55 s (40 atoms, 4×4×4 k-mesh) on 16 vCPUs (AMD EPYC), summing to 33 min.", "phono3py and FourPhonon, phonon Boltzmann transport with three-phonon scattering and randomly sampled four-phonon processes, after a fit of force constants to given forces (8 atoms, 1,183 three-phonon q-points): 2.1 min on 16 vCPUs (AMD EPYC).", "Together these used 9.3 vCPU-hours."]}}